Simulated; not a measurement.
{"formula": "Ca2InGaSe5", "space_group": "Cmc2_1", "property": "band gap", "method": {"name": "HSE06, without phonons or spin–orbit coupling, but for the values that name the coupling", "program": "dft", "known_error": "In our tests on 150 semiconductors to which it gave 1 to 4 eV, HSE06 missed the measured gap by 0.3 eV on average, and was up to about 1 eV too narrow in ionic ones."}, "notes": ["In our tests on 16 gaps under 4 eV, HSE06 with the coupling was 0.2 eV narrower than measured on average, and it can be 1 eV narrower in an ionic crystal.", "Coordinates of k are in the reciprocal axes of the conventional cell."], "structure": {"cell": {"a": 3.926, "b": 18.263, "c": 12.232}, "sites": [["Ca", "4a", 0, 0.1097, 0], ["Ca", "4a", 0, 0.1207, 0.3634], ["In", "4a", 0, 0.2196, 0.6434], ["Ga", "4a", 0, 0.4396, 0.23], ["Se", "4a", 0, 0.0448, 0.6165], ["Se", "4a", 0, 0.2817, 0.9905], ["Se", "4a", 0, 0.314, 0.2956], ["Se", "4a", 0, 0.3616, 0.6758], ["Se", "4a", 0, 0.4994, 0.3999]], "relaxed_in": "r²SCAN+rVV10", "starting_structure": "a calculated one from the Alexandria database"}, "values": {"band_gap_eV": 2.03, "gap_type": "indirect", "valence_top_at": "Γ", "conduction_bottom_at": "zone-boundary point k = (0, 1, 0)", "least_direct_gap_eV": 2.13, "least_direct_gap_at": "zone-boundary point k = (0, 1, 0)", "band_gap_with_spin_orbit_eV": 1.95}, "ground_state": {"method": "r²SCAN+rVV10", "program": "dft", "energy_above_hull_meV_per_atom": 37, "band_gap_eV": 1.58, "magnetic_order": "none"}, "notes_on_the_results": {"notes": ["The gap with spin–orbit coupling is HSE06's, less the 0.08 eV that the coupling takes from the gap in r²SCAN on this structure."]}, "run_times": {"this_property": ["HSE06 single point with band energies (18 atoms, 24 k-points, bands at 5 k-points): 60 s on 16 vCPUs (AMD EPYC).", "r²SCAN single point, 2 runs (18 atoms): 21 s (24 k-points) and 38 s (80 k-points) on 4 vCPUs.", "r²SCAN single point with band energies (18 atoms, 24 k-points, bands at 48 k-points): 18 s on 16 vCPUs (AMD EPYC).", "r²SCAN single point with band energies (18 atoms, 24 k-points, bands at 8 k-points): 40 s on 4 vCPUs (Intel Xeon).", "r²SCAN+SOC single point with band energies (18 atoms, 24 k-points, with a search for the band edges over many further k-points): 81 s on 16 vCPUs (AMD EPYC).", "Together these used 49 vCPU-minutes.", "Of these, the runs added for a study of the band edges with spin–orbit coupling (methods run: r²SCAN, r²SCAN+SOC) used 33 vCPU-minutes.", "A calculation may also rest on runs that weren't added for it."]}}